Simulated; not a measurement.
{"formula": "Dy(OH)3", "space_group": "P6_3/m", "property": "dielectric response", "method": {"name": "r²SCAN perturbation theory, at 0 K", "program": "our DFT code", "known_error": "In our tests against measurements, in r²SCAN, electronic permittivities of main-group and closed-shell compounds were typically 4% too high (65 crystals); in oxides with 4f in the core, three electronic ones were within 7%, but no tested crystal was molecular or hydrogen-bonded."}, "notes": ["Harmonic stretches of bonds to H lie several per cent above the real ones.", "The indices and the reflectance, at normal incidence, hold well below the gap and above the vibrations, and the polarisability is by Clausius and Mossotti's relation. A single permittivity is a mean over directions, and the single index and the reflectance follow from the mean electronic permittivity. The principal indices are listed lowest first, and the birefringence is their spread.", "Tensors have x along a and y in the plane of a and b, and a Born tensor is that of the atom at its site's listed position, with a row for each direction of the field.", "The listed frequencies are harmonic, at Γ and transverse, with each degenerate set given once. Stability away from Γ wasn't calculated.", "The remaining notes are on the crystal's structure and ground state.", "Dy is calculated as trivalent, with its 4f electrons held in the core, so their moment and levels are left out. Its PAW file is pslibrary's, regenerated with an added f projector that was set by agreement with VASP.", "The gap in r²SCAN is usually too narrow, but the 4f levels that are left out, above all Pr's and Tb's, can really lie inside a wide gap, and make the real one narrower still."], "caution": "Some of these results are doubtful; see the notes after them.", "values": {"static_permittivity": null, "electronic_permittivity": 3.15, "ionic_permittivity": null, "refractive_index": 1.78, "principal_refractive_indices": [1.757, 1.757, 1.812], "birefringence": 0.055, "reflectance_below_the_gap": 0.078, "electronic_polarisability_Å3_per_formula_unit": 5.96, "static_permittivity_tensor": null, "electronic_permittivity_tensor": [[3.09, 0, 0], [0, 3.09, 0], [0, 0, 3.28]], "born_charges_e": [{"site": "Dy", "mean": 3.6, "tensor": [[3.45, -0.01, 0], [0.01, 3.45, 0], [0, 0, 3.88]]}, {"site": "O", "mean": -1.57, "tensor": [[-1.1, -0.08, 0], [-0.05, -1.84, 0], [0, 0, -1.77]]}, {"site": "H", "mean": 0.37, "tensor": [[0.21, -0.04, 0], [-0.07, 0.43, 0], [0, 0, 0.48]]}], "infrared_active_frequencies_cm-1": [148, 277, 298, 361, 719, 3797], "permittivity_that_each_adds": null, "other_optical_frequencies_cm-1": [116, 136, 208, 243, 291, 294, 326, 349, 403, 420, 477, 481, 638, 704, 744, 748, 784, 3787, 3797, 3797], "highest_polar_longitudinal_frequency_cm-1": 3803}, "structure": {"cell": {"a": 6.253, "c": 3.527}, "sites": [["Dy", "2c", "1/3", "2/3", 0.25], ["O", "6h", 0.3955, 0.0837, 0.25], ["H", "6h", 0.2762, 0.1381, 0.25]], "relaxed_in": "r²SCAN", "starting_structure": "a measured one from the Crystallography Open Database"}, "measured": ["The measured highest Raman-active phonon that isn't an LO mode is about 3600 cm⁻¹, an O–H stretching mode, by Raman spectroscopy, on a powder (Smith-Schmitz and Gysi, 2024).", "A measured frequency includes anharmonicity, which a harmonic one leaves out, and a mode that the measurement doesn't see can lie higher."], "ground_state": {"method": "r²SCAN", "program": "our DFT code", "energy_above_hull_meV_per_atom": 0, "magnetic_order_without_4f_moments": "none"}, "notes_on_the_results": {"notes": ["The static permittivity is too unsure to count as a result. It rests on a polar vibration so soft, at 148 cm⁻¹, that a small error in the forces would change it by more than a fifth. As calculated, the static permittivity would be 7.33 in the plane of a and b and 54.5 along c, with a mean of 23.0. The polar vibrations' mean frequency, weighted by what each adds and taken over inverse squares, is only roughly 157 cm⁻¹.", "The lowest optical vibration's kinetic energy is 97% Dy, and the highest one's 94% H.", "The structure's symmetry forbids piezoelectricity.", "The remaining notes are on the crystal's structure and ground state.", "Learned potentials relaxed some other structures of this formula and put them higher, and DFT didn't calculate them, so one may still be lower."]}, "run_times": {"this_property": ["Our DFT code, r²SCAN DFPT Γ-point phonons, permittivity and Born charges with their ground state (14 atoms, 112 k-points): 70 s on 16 vCPUs (AMD EPYC)."]}}